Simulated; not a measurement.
{"formula": "CsNa2YCl6", "space_group": "R3", "property": "spin–orbit splittings at the band edges", "method": {"name": "r²SCAN with spin–orbit coupling", "program": "dft", "known_error": "In our tests on 11 semiconductors with no atom heavier than tellurium, r²SCAN's split-off energies were typically 5% under the measured ones (in Carrier and Wei, arXiv:cond-mat/0403409), while its gaps are usually too narrow, and its spin splittings have had only one test against measurement (Sakano et al., arXiv:1205.3005)."}, "notes": ["The bands, and so the gap, were made self-consistent with spin–orbit coupling, with no atom moved.", "Coordinates of k are in the reciprocal axes of the conventional cell.", "The remaining notes are on the crystal's structure and ground state.", "The gap of a halide in r²SCAN+rVV10 is typically 25 to 35% too narrow, by our tests."], "caution": "Some of these results are doubtful; see the notes after them.", "structure": {"cell": {"a": 7.12, "c": 19.547}, "sites": [["Cs", "3a", 0, 0, 0], ["Na", "3a", 0, 0, 0.2143], ["Na", "3a", 0, 0, 0.7357], ["Y", "3a", 0, 0, 0.5428], ["Cl", "9b", 0.0042, 0.3232, 0.4736], ["Cl", "9b", 0.1307, 0.7837, 0.2988]], "relaxed_in": "r²SCAN+rVV10", "starting_structure": "a calculated one from the Alexandria database"}, "values": {"r²SCAN_gap_without_the_coupling_eV": 5.7, "r²SCAN_gap_with_the_coupling_eV": 5.65, "valence_top_at": "near k = (0, 0, 1.25)", "conduction_bottom_at": "near k = (0.28, −0.06, 0.17)", "valence_spin_splitting_meV": 9, "valence_spin_splitting_coefficient_α_eV_Å": 0.06, "conduction_spin_splitting_meV": 24}, "ground_state": {"method": "r²SCAN+rVV10", "program": "dft", "energy_above_hull_meV_per_atom": 50, "magnetic_order": "none"}, "notes_on_the_results": {"notes": ["Without the coupling, the conduction edge at the zone-boundary point k = (0.5, 0, 0.5) has three levels within 219 meV. With it, the second pair of levels there lies 58 meV higher than the first, and the third 230 meV higher. The closest fit to one threefold level has a split-off energy of 55 meV. That doesn't count as a value, since unrelated levels can fit an energy so far under their spread by chance.", "Without the coupling, the valence edge isn't a threefold level that lies clear of the other bands, so it gets no split-off energy.", "Spins at the valence edge: the band's two branches lie 8.6 meV apart. The edge lies 0.080 Å⁻¹ from the zone-boundary point k = (0, 0, 1.5), where time reversal makes them meet, and 1.7 meV higher than the band there. Near that point they part by 2αk, with a linear coefficient α of 0.06 eV Å along [0 0 1] and next to nothing across it. The spins keep mostly to one axis, along [0 0 1]. Their component along it makes up 100% of their squared length, with each direction of k weighted by its splitting squared. Rashba's pattern makes up 0% of the spins' squared length, with the same weights.", "Spins at the conduction edge: the band's two branches lie 24 meV apart. The edge is a valley away from the k-points at which time reversal makes them meet, so it has no linear coefficient. Of such points the band comes nearest to the edge at the zone-boundary point k = (0.5, 0, 0.5), 5.2 meV higher, near which its branches part by 2αk, with α of 0.09 eV Å roughly along [3 2 0] and next to nothing across it."]}, "run_times": {"this_property": ["r²SCAN single point, 2 runs (10 atoms): 10 s (50 k-points) and 17 s (162 k-points) on 4 vCPUs (Intel Xeon).", "r²SCAN single point with band energies, 3 runs (10 atoms, 50 k-points): from 14 s (bands at 15 k-points) to 26 s (bands at 59 k-points) on 4 vCPUs (Intel Xeon), summing to 59 s.", "r²SCAN+SOC single point with band energies (10 atoms, 50 k-points, with a search for the band edges over many further k-points): 41 s on 16 vCPUs (Intel Xeon).", "Together these used 17 vCPU-minutes."]}}